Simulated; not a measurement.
{"formula": "Si3N4", "space_group": "P6_3/m", "property": "point defect", "of": {"defect": "Si on N's site", "site": ["N", "2c", "1/3", "2/3", 0.25]}, "method": {"name": "HSE06 supercell at one k-point, with the atoms relaxed from where r²SCAN left them after a search in PBEsol, and corrected for its size, with r²SCAN's changes of energy in a larger supercell of 168 atoms", "program": "VASP 6.6.1, with our DFT code for the band gap and the permittivities, and pydefect 0.10.1 for the correction", "known_error": "This sort of defect wasn't checked systematically, but donors' levels deeper than 0.1 eV were 0.3 eV from measured ones on average, and anion vacancies' 0.5 eV; those tests had no larger supercell and no relaxation in the hybrid."}, "notes": ["Only the nearest neighbours are listed, so longer bonds may be left out. An element's sites are numbered in the order in which the structure lists them.", "The remaining notes are on the crystal's structure and ground state.", "The gap in r²SCAN is typically 20 to 30% too narrow, by our tests."], "caution": "Some of these results are doubtful; see the notes after them.", "values": {"host_band_gap_eV": 5.77, "stable_charges": [3, 1, 0, -1], "further_charges_may_be_stable": true, "transition_levels": [{"charges": "+3/+1", "above_valence_band_eV": 0.26, "below_conduction_band_eV": 5.5}, {"charges": "+1/0", "above_valence_band_eV": 3.69, "below_conduction_band_eV": 2.08}, {"charges": "0/-1", "above_valence_band_eV": 4.17, "below_conduction_band_eV": 1.6}], "capture_of_a_carrier": {"charge_before": -1, "captures": "hole", "zero_phonon_line_eV": 4.17, "relaxation_energy_eV": 0.75, "mean_phonon_energy_meV": 88, "huang_rhys_factor": 8.6, "classical_barrier_to_nonradiative_capture_eV": 3.88, "emission_peak_if_radiative_eV": 3.42, "emission_width_at_300_K_eV": 0.63}}, "structure": {"cell": {"a": 7.606, "c": 2.906}, "sites": [["Si", "6h", 0.1755, 0.4061, 0.25], ["N", "2c", "1/3", "2/3", 0.25], ["N", "6h", 0.3303, 0.2991, 0.25]], "relaxed_in": "r²SCAN", "starting_structure": "a measured one from the Crystallography Open Database"}, "ground_state": {"method": "r²SCAN", "program": "our DFT code", "energy_above_hull_meV_per_atom": 0, "magnetic_order": "none"}, "notes_on_the_results": {"notes": ["Charges from +3 to −1 were calculated, in a supercell of 84 atoms whose images lie 9.6 Å apart. There, at one mean-value k-point, away from Γ, VASP relaxed 49 defect structures with PBEsol, and then, with r²SCAN, the best at each charge that the defect held. A relaxation stops, often at its first step in the second functional, once it is predicted to gain under 4 meV more in the first or 8 meV in the second, and that gain is counted. One that runs out of steps may have up to 50 meV left. The size correction (after Kumagai and Oba) uses a static permittivity of 7.7. Each of two sites of N had its own search through the charges. The numbers here are for the site N1, on which the defect costs least in r²SCAN, to within 0.05 eV, at a charge of +1.", "VASP then relaxed the perfect cell and five of the defect's structures in HSE06, on the same lattice. The perfect cell's atoms hardly moved. The valence-band top is the perfect cell's highest level, moved by r²SCAN's step from its k-point to the true top, and the gap of 5.8 eV is HSE06's by our DFT code.", "With r²SCAN, VASP also relaxed the states that are stable or nearly so in a larger supercell, of 168 atoms whose images lie 13.2 Å apart, and corrected them likewise. That changed their energies by +0.15 eV at +3, +0.15 eV at +2, +0.17 eV at +1, +0.06 eV at 0 and +0.05 eV at −1. HSE06 wasn't run in that cell, and its energies at those charges are given the same changes. A still larger cell might move a level by up to as much again, either way.", "As the Fermi level rises through the gap, the defect's charge seems to go from +3 to +1, then 0, then −1. (+3/+1) lies 0.26 eV above the valence-band top and 5.50 eV below the conduction-band bottom. It takes more than one electron at once, but there the charge +2 lies 0.02 eV higher, so near that a negative U isn't shown. (+1/0) lies 3.69 eV above the valence-band top and 2.08 eV below the conduction-band bottom. (0/−1) lies 4.17 eV above the valence-band top and 1.60 eV below the conduction-band bottom.", "Counting from the valence-band top, the study from r²SCAN's energies, in the same gap, has (+3/+2) at 0.20 eV; (+2/+1) at 0.42 eV; (+1/0) at 3.63 eV; (0/−1) at 4.28 eV.", "At a charge of −1, it has 3 Si at 2.08 Å, where N had 3 Si at 1.73 Å. At a charge of 0, with one unpaired electron and 52% of the atoms' spin on one Si, it has 3 Si at 2.13 Å, where N had 3 Si at 1.73 Å. At a charge of +1, it has 1 N at 1.93 Å and 3 Si at 2.19 Å, where N had 3 Si at 1.73 Å, and lies 0.5 Å off the site. At a charge of +3, it has 2 N at 1.87 to 2.05 Å and 1 Si at 2.25 Å, where N had 3 Si at 1.73 Å, and lies 0.8 Å off the site, and one Si atom has moved 1.2 Å away from the defect's site.", "The defect's own relaxation in HSE06 gained 0.01 eV at +3, 0.01 eV at +2, 0.01 eV at +1, 0.01 eV at 0 and 0.01 eV at −1.", "At a charge of −1 the defect can capture a hole from the valence-band top, which frees 4.17 eV. The atoms then move, by 1.1 amu^½ Å in mass-weighted distance, and give 0.75 eV to phonons, so the emission peaks at 3.42 eV. Of that relaxation, 0.24 eV is the correction for the cell's size, mostly for the ions' polarisation beyond it. The motion and its forces are only those within the cell. By the forces that set off that motion, the phonons' mean energy is 88 meV, and so the Huang–Rhys factor is 8.6. That makes the band 0.61 eV wide at half its height in the cold, and 0.63 eV at 300 K. The two states' parabolas cross 3.9 eV up, which is the classical barrier to capture without light. Any error in HSE06's gap passes into these energies. Stiff modes rule the phonons' mean energy, so the Huang–Rhys factor is a lower bound. In our one test, HSE06 put the emission of C in GaN 0.6 eV too low.", "That near the valence-band top, and at so high a charge, (+3/+1) may not lie in the gap at all, given the error of the correction for the cell's size.", "The levels on the other site are only for information, and are from r²SCAN's energies in the first supercell, counted from HSE06's valence-band top. On N2 it costs 0.92 eV more in mid-gap, and has (+3/+2) at 1.40 eV; (+2/+1) at 1.46 eV; (+1/0) at 1.86 eV; (0/−1) at 2.54 eV.", "The study in r²SCAN has these doubts, which the hybrid hasn't tested. A separate search, for the crystal's doping limits, found this defect lower in the first supercell, with a formation energy at the valence-band top of 8.71 eV at a charge of −1, 14.37 eV at −2, 20.28 eV at −3 and 26.34 eV at −4, though perhaps on another site. So a stable charge or a level may be missing or wrong here.", "In the study in r²SCAN, the last hole at a charge of +3 is bound hardly more deeply, if at all, than one that traps itself in the perfect crystal, which gains 0.16 eV with its self-interaction avoided. So it may belong or pass to the host, and that charge may not be stable. HSE06 often makes so wide a gap too narrow, by a few tenths of an eV or, in the widest, by over 2 eV, so levels may lie further from one edge or both than is given, and one just inside the true gap may be missed."]}, "run_times": {"this_property": ["Our DFT code, r²SCAN single point (14 atoms, 72 k-points): 5 s on 4 vCPUs (AMD EPYC).", "Our DFT code, HSE06 single point with band energies (14 atoms, 63 k-points, bands at 6 k-points): 34 s on 16 vCPUs (AMD EPYC).", "Our DFT code, r²SCAN single point with band energies (14 atoms, 160 k-points, bands at 4 k-points): 6 s on 4 vCPUs (AMD EPYC).", "Our DFT code, r²SCAN DFPT Γ-point phonons, permittivity and Born charges with their ground state (14 atoms, 72 k-points, 72-point k-mesh for the density and further k-points of its own for the field's response): 18 s on 16 vCPUs (AMD EPYC).", "pydefect, finite-size charge corrections, 59 runs: 2 to 3 s each on 4 vCPUs, summing to 2.0 min.", "Its runs, timed or not, include those on the perfect crystal, and the semilocal search for the defect's structures."]}}